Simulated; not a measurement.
{"formula": "Na4HgSb2", "space_group": "R-3m", "property": "spin–orbit splittings at the band edges", "method": {"name": "r²SCAN with spin–orbit coupling", "program": "dft", "known_error": "In our tests on 11 semiconductors with no atom heavier than tellurium, r²SCAN's split-off energies were typically 5% under the measured ones (in Carrier and Wei, arXiv:cond-mat/0403409), while its gaps are usually too narrow, and its spin splittings have had only one test against measurement (Sakano et al., arXiv:1205.3005)."}, "notes": ["The bands, and so the gap, were made self-consistent with spin–orbit coupling, with no atom moved.", "The crystal has an inversion, which with time reversal keeps every level twofold, so no band's spins are split.", "Coordinates of k are in the reciprocal axes of the conventional cell.", "The remaining notes are on the crystal's structure and ground state.", "Without spin–orbit coupling, a narrow gap in r²SCAN+rVV10 of a compound of Sb, Te, Hg or Tl can be too wide as well as too narrow.", "With spin–orbit coupling a gap in r²SCAN+rVV10 is usually too narrow, so it needn't be nearer the real one than the gap without."], "structure": {"cell": {"a": 5.357, "c": 27.924}, "sites": [["Na", "6c", 0, 0, 0.2086], ["Na", "6c", 0, 0, 0.4], ["Hg", "3a", 0, 0, 0], ["Sb", "6c", 0, 0, 0.095]], "relaxed_in": "r²SCAN+rVV10", "starting_structure": "a calculated one from the Open Quantum Materials Database"}, "values": {"r²SCAN_gap_without_the_coupling_eV": 1.0, "r²SCAN_gap_with_the_coupling_eV": 0.8, "valence_top_at": "zone-boundary point k = (0, 0, 1.5)", "conduction_bottom_at": "near k = (0.49, 0, 0.9)", "valence_spin_splitting_meV": 0, "valence_spin_splitting_coefficient_α_eV_Å": 0, "conduction_spin_splitting_meV": 0, "conduction_spin_splitting_coefficient_α_eV_Å": 0}, "ground_state": {"method": "r²SCAN+rVV10", "program": "dft", "energy_above_hull_meV_per_atom": 24, "magnetic_order": "none"}, "notes_on_the_results": {"notes": ["Without the coupling, neither edge is a threefold level that lies clear of the other bands, so no split-off energy is given."]}, "run_times": {"this_property": ["r²SCAN single point, 2 runs (7 atoms): 9 s (49 k-points) and 18 s (196 k-points) on 4 vCPUs (Intel Xeon).", "r²SCAN single point with band energies, 5 runs (7 atoms, 49 k-points): from 6 s (bands at 11 k-points) to 15 s (bands at 35 k-points) on 4 vCPUs (Intel Xeon), summing to 49 s.", "r²SCAN+SOC single point with band energies (7 atoms, 49 k-points, with a search for the band edges over many further k-points): 12 s on 16 vCPUs (Intel Xeon).", "Together these used 8.3 vCPU-minutes."]}}